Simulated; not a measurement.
{"formula": "Ta2NiGa3", "space_group": "P6_3/mmc", "property": "relaxed structure and formation energy", "method": {"name": "r²SCAN", "program": "dft", "known_error": "On alloys and other crystals with few anions or none in our tests, it missed measured formation enthalpies by 0.05 eV per atom and volumes by 1.5% on average. Its competing phases and elements may have used any of our builds. Put on one zero, their energies agreed within 0.13 meV per atom in nine of ten, but about one magnetic run in fifty ended in another state."}, "notes": ["A learned potential took the relaxation's first steps, and DFT finished it. No distortion of lower symmetry was looked for, except any that an order of spins or orbitals brings, so the crystal may be unstable against one.", "The values with spin–orbit coupling rest on a further run, with no atom moved. All the others leave it out.", "The hull is built from a list of measured and predicted phases of these elements, in the same method. Most of those were relaxed by a learned potential and then loosely by DFT, which in a few left the potential's cell as it was.", "In our tests the cohesive energies of 22 transition metals missed by 0.4 eV per atom on average, and a compound carries its elements' errors in proportion.", "The states at the Fermi level are averaged over about 0.1 eV.", "The formation energy is relative to bcc Ta, ferromagnetic fcc Ni and α-Ga.", "Our list of phases has no other structure of this formula, so none was compared."], "values": {"formation_energy_eV_per_atom": -0.389, "energy_above_hull_meV_per_atom": 0, "cohesive_energy_eV_per_atom": 5.24, "band_gap_eV": 0.0, "states_at_fermi_level_per_eV_per_atom": 0.32, "unenhanced_sommerfeld_coefficient_mJ_per_K2_per_mol_of_atoms": 0.76, "density_g_per_cm3": 12.13, "volume_Å3_per_atom": 14.37, "magnetic_order": "none", "formation_energy_with_spin_orbit_eV_per_atom": -0.389, "band_gap_with_spin_orbit_eV": 0.0, "states_at_fermi_level_with_spin_orbit_per_eV_per_atom": 0.34, "dimensions_of_bonding": 3, "is_polar": false, "nearest_neighbours_Å": {"Ni–Ga": 2.45, "Ta–Ta": 2.86}, "neighbours": {"Ta": "4 Ta (1 at 2.86 and 3 at 3.10 Å), 9 Ga (3 at 2.87 and 6 at 2.90 Å) and 3 Ni at 2.96 Å", "Ni": "6 Ga at 2.45 Å and 6 Ta at 2.96 Å [icosahedron]", "Ga": "2 Ni at 2.45 Å, 4 Ga (2 at 2.49 and 2 at 2.55 Å) and 6 Ta (2 at 2.87 and 4 at 2.90 Å) [icosahedron]"}, "shortest_distances_of_other_pairs_Å": {"Ni–Ni": 3.91}, "lowest_mixture_of_other_formulas": [{"formula": "Ta3Ga2", "space_group": "P4/mbm", "share_of_atoms": 0.532, "formation_energy_eV_per_atom": -0.364, "structure_is_from": "the Materials Project"}, {"formula": "Ni2Ga3", "space_group": "P-3m1", "share_of_atoms": 0.417, "formation_energy_eV_per_atom": -0.426, "structure_is_from": "the Materials Project"}, {"formula": "Ta5Ga13", "space_group": "Cmmm", "share_of_atoms": 0.052, "formation_energy_eV_per_atom": -0.232, "structure_is_by_analogy": true}], "energy_above_that_mixture_meV_per_atom": -6}, "structure": {"cell": {"a": 5.047, "c": 7.814}, "sites": [["Ta", "4f", "1/3", "2/3", 0.0672], ["Ni", "2a", 0, 0, 0], ["Ga", "6h", 0.8314, 0.6628, 0.25]], "relaxed_in": "r²SCAN", "before_relaxation": {"source": "a calculated one from the Alexandria database", "space_group": "P6_3/mmc", "cell": {"a": 5.105, "c": 7.861}, "sites": [["Ta", "4f", "1/3", "2/3", 0.0681], ["Ni", "2a", 0, 0, 0], ["Ga", "6h", 0.8313, 0.6626, 0.25]]}}, "notes_on_the_results": {"notes": ["The relaxed crystal is itself among the listed phases, one from Alexandria.", "No lower state came from starting with parallel or opposed spins."]}, "run_times": {"relaxation_and_ground_state": ["The learned potential PET-OMat, first guess at the structure, which DFT may not use (12 atoms): 7 s on 4 vCPUs (Intel Xeon).", "r²SCAN single point, 9 runs (12 atoms): from 9 s (245 k-points, light settings) to 15 s (245 k-points, spin-polarised, light settings) on 4 vCPUs (AMD EPYC), summing to 1.8 min.", "r²SCAN single point, 3 runs (24 atoms, spin-polarised, light settings): from 19 s (147 k-points) to 23 s (120 k-points) on 16 vCPUs (AMD EPYC), summing to 65 s.", "r²SCAN relaxation (12 atoms, 320 k-points, 6 steps): 7 s on 16 vCPUs (Intel Xeon).", "r²SCAN single point with band energies (12 atoms, 320 k-points, bands at 129 k-points): 11 s on 16 vCPUs (AMD EPYC).", "r²SCAN single point with density of states (12 atoms, 144 k-points, 1,152-point k-mesh for the density of states): 17 s on 4 vCPUs (AMD EPYC).", "r²SCAN+SOC single point with density of states (12 atoms, 144 k-points, 1,152-point k-mesh for the density of states): 27 s on 16 vCPUs (AMD EPYC).", "Together these used 38 vCPU-minutes."]}}